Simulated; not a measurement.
{"formula": "Y6CuZn5", "space_group": "Immm", "property": "electric field gradients and quadrupole couplings", "method": {"name": "r²SCAN", "program": "dft", "known_error": "In our tests on 74 crystals, 83 quadrupole couplings of various elements lay typically 10% from the measured ones, and within 25% four times in five, though small ones can be far off."}, "caution": "Some of these results are doubtful; see the notes after them.", "structure": {"cell": {"a": 5.017, "b": 7.097, "c": 15.06}, "sites": [["Y", "4g", 0, 0.2453, 0], ["Y", "8l", 0, 0.2526, 0.3353], ["Cu", "2b", 0, 0.5, 0.5], ["Zn", "2c", 0.5, 0.5, 0], ["Zn", "4i", 0, 0, 0.1703], ["Zn", "4j", 0.5, 0, 0.3323]], "relaxed_in": "r²SCAN", "starting_structure": "a calculated one from the Alexandria database"}, "values": {"sites": null}, "ground_state": {"method": "r²SCAN", "program": "dft", "energy_above_hull_meV_per_atom": 7, "magnetic_order": "none"}, "notes_on_the_results": {"notes": ["The gradients are for atoms at rest. Vzz is the tensor's principal value of largest size, in 10²¹ V/m², and η its asymmetry. C_Q is the size of eQVzz/h, for ⁶³Cu, which has spin 3/2 and Q = −220 mb (Stone, IAEA, INDC(NDS)-0833, 2021). A site's number counts its element's sites in the structure's order. None is given as a value, since a gradient at Cu didn't settle.", "The gradient at Cu didn't settle, since its Vzz of about −0.14 changes by 0.05 on a coarser mesh of k-points.", "Vzz at other sites: Y1 −0.39, Y2 −0.27 (with η = 0.89, so of unsure sign), Zn1 −0.15, Zn2 −0.05 (with η = 0.97, so of unsure sign), Zn3 +0.22 (with η = 0.93, so of unsure sign). Vzz at Zn1 and Zn2 is unsure, since it changes much with the k-points.", "At another element's site that isn't called unsure, a coarser mesh of k-points may change the gradient by up to a quarter, or by 0.04 × 10²¹ V/m² where it is small."]}, "run_times": {"this_property": ["r²SCAN single point with electric field gradients (12 atoms, 648 k-points): 20 s on 16 vCPUs (AMD EPYC).", "r²SCAN single point with electric field gradients (12 atoms, 320 k-points): 32 s on 4 vCPUs (AMD EPYC).", "Together these used 7.5 vCPU-minutes."]}}